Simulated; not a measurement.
{"formula": "Ho2O2(CN2)", "space_group": "P-3m1", "property": "phonon spectrum", "method": {"name": "harmonic phonons by finite displacements in r²SCAN", "program": "Our DFT code for the forces and phonopy 4.13 for the interpolation, with our own scripts for the force constants and sums", "known_error": "In our tests of r²SCAN on insulators without moments, the highest optical frequency at Γ, without any longitudinal shift, was typically 1.3% from the measured one (91 crystals) and the entropy at 298 K 1.2% (62), with nine in ten within about 6 and 4%, but one soft polar mode was 30% too low."}, "notes": ["The force constants are from frozen waves at 8 distinct wavevectors, on a superlattice that is at least 14 Å across.", "The LO–TO splitting is from Born charges and ε∞ found by perturbation theory in our DFT code with r²SCAN.", "The optical frequencies at Γ are without the shift of the longitudinal modes.", "The sums over the modes are given whether or not the crystal survives to each temperature, and leave out anharmonicity and thermal expansion.", "The sums also lack the part of the 4f electrons that are held in the core.", "An instability between the calculated wavevectors could be missed, as could a weak one to a uniform strain.", "The Debye temperature is that of a Debye spectrum with the same mean frequency, and can lie far from the usual one, which rests on the sound waves.", "The dispersion's lines are in the reciprocal axes of the conventional cell, and run from Γ up to the wave that doubles the primitive cell. A point with * is interpolated, which is least sure for the lowest branches, and can make a real mode imaginary. At ζ = 0 the longitudinal modes have their shift for that direction.", "Our tests of these vibrations against measurement had no crystal with a partly filled 4f shell in the core.", "The remaining notes are on the crystal's structure and ground state.", "Ho is calculated as trivalent, with its 4f electrons held in the core, so their moment and levels are left out. Its PAW file is pslibrary's, regenerated with an added f projector that was set by agreement with VASP.", "The gap in r²SCAN is usually too narrow, but the 4f levels that are left out, above all Pr's and Tb's, can really lie inside a wide gap, and make the real one narrower still."], "values": {"has_imaginary_modes": false, "highest_frequency_cm-1": 2234, "optical_frequencies_at_gamma_cm-1": [96, 96, 193, 197, 197, 217, 217, 260, 435, 435, 457, 492, 500, 500, 654, 654, 1330, 2137], "highest_longitudinal_frequency_at_gamma_cm-1": 2234, "frequencies_at_zone_boundary_cm-1": {"A": [15, 15, 94, 94, 104, 145, 196, 196, 217, 217, 336, 436, 436, 493, 500, 500, 568, 654, 654, 1330, 2234], "M": [95, 117, 126, 132, 188, 202, 209, 224, 236, 255, 260, 391, 391, 413, 504, 549, 594, 658, 672, 1327, 2056], "L": [95, 104, 129, 132, 191, 206, 209, 226, 238, 245, 269, 385, 390, 422, 504, 553, 588, 658, 673, 1327, 2056]}, "dispersion_cm-1": {"(ζ, 0, 0)": {"ζ = 0": [0, 0, 0, 96, 96, 193, 197, 217, 217, 252, 260, 435, 457, 492, 500, 500, 566, 654, 668, 1330, 2137], "ζ = 1/8*": [25, 35, 69, 103, 118, 187, 198, 220, 220, 250, 263, 430, 432, 479, 500, 523, 572, 655, 668, 1329, 2123], "ζ = 1/4": [64, 66, 116, 126, 154, 175, 202, 227, 230, 242, 263, 404, 413, 453, 503, 546, 580, 656, 670, 1328, 2092], "ζ = 3/8*": [87, 97, 128, 138, 181, 187, 206, 229, 233, 245, 261, 391, 396, 427, 505, 551, 589, 658, 672, 1327, 2065], "ζ = 1/2": [95, 117, 126, 132, 188, 202, 209, 224, 236, 255, 260, 391, 391, 413, 504, 549, 594, 658, 672, 1327, 2056]}, "(ζ, ζ, 0)": {"ζ = 0": [0, 0, 0, 96, 96, 193, 197, 217, 217, 252, 260, 435, 457, 492, 500, 500, 566, 654, 668, 1330, 2137], "ζ = 1/6*": [74, 82, 123, 138, 161, 173, 205, 231, 233, 239, 261, 396, 413, 443, 503, 557, 574, 658, 670, 1328, 2082], "ζ = 1/4": [103, 116, 127, 160, 183, 186, 209, 222, 245, 246, 261, 383, 392, 411, 514, 570, 571, 662, 670, 1327, 2056], "ζ = 1/3*": [116, 116, 133, 179, 186, 186, 212, 212, 251, 256, 256, 382, 389, 389, 523, 571, 571, 667, 667, 1326, 2048], "ζ = 1/2": [95, 117, 126, 132, 188, 202, 209, 224, 236, 255, 260, 391, 391, 413, 504, 549, 594, 658, 672, 1327, 2056]}, "(0, 0, ζ)": {"ζ = 0": [0, 0, 0, 96, 96, 193, 197, 197, 217, 217, 328, 435, 435, 492, 500, 500, 568, 654, 654, 1330, 2234], "ζ = 1/8*": [6, 6, 31, 96, 96, 189, 197, 197, 217, 217, 329, 435, 435, 493, 500, 500, 568, 654, 654, 1330, 2234], "ζ = 1/4*": [10, 10, 62, 95, 95, 175, 196, 196, 217, 217, 332, 436, 436, 493, 500, 500, 568, 654, 654, 1330, 2234], "ζ = 3/8*": [14, 14, 89, 95, 95, 157, 196, 196, 217, 217, 335, 436, 436, 493, 500, 500, 568, 654, 654, 1330, 2234], "ζ = 1/2": [15, 15, 94, 94, 104, 145, 196, 196, 217, 217, 336, 436, 436, 493, 500, 500, 568, 654, 654, 1330, 2234]}}, "density_of_states": {"bin_width_cm-1": 200, "percent_of_modes": [29, 30, 22, 10, 0, 0, 5, 0, 0, 0, 5, 0]}, "mean_frequency_cm-1": 455, "mean_frequency_by_element_cm-1": {"Ho": 146, "C": 858, "O": 459, "N": 560}, "debye_temperature_of_the_mean_frequency_K": 874, "widest_gap_cm-1": 718, "branch_groups": [{"branches": 11, "range_cm-1": [0, 336], "kinetic_energy_percent": {"Ho": 53, "N": 35}}, {"branches": 6, "range_cm-1": [379, 594], "kinetic_energy_percent": {"O": 92}}, {"branches": 2, "range_cm-1": [654, 673], "kinetic_energy_percent": {"C": 65, "N": 34}}, {"branches": 1, "range_cm-1": [1325, 1330], "kinetic_energy_percent": {"N": 100}}, {"branches": 1, "range_cm-1": [2048, 2234], "kinetic_energy_percent": {"C": 71, "N": 29}}], "zero_point_energy_meV_per_atom": 84.7, "vibrational_free_energy_meV_per_atom": {"50 K": 84, "100 K": 83, "200 K": 73, "298 K": 57, "600 K": -29, "1000 K": -195}, "vibrational_entropy_J_per_K_mol_atoms": {"50 K": 1.4, "100 K": 5.2, "200 K": 13.1, "298 K": 19.6, "600 K": 33.7, "1000 K": 45.4}, "isochoric_heat_capacity_J_per_K_mol_atoms": {"50 K": 3.1, "100 K": 8.2, "200 K": 14.7, "298 K": 18.0, "600 K": 21.9, "1000 K": 23.5}, "isochoric_specific_heat_at_298_K_J_per_g_K": 0.314, "mean_on_site_force_constant_N_per_m": {"Ho": 258, "C": 873, "O": 210, "N": 492}, "rms_displacement_along_one_axis_at_298_K_Å": {"Ho": 0.068, "C": 0.083, "O": 0.077, "N": 0.098}, "rms_displacement_along_one_axis_at_0_K_Å": {"Ho": 0.029, "C": 0.057, "O": 0.052, "N": 0.063}, "rms_displacement_by_axis_at_298_K_Å": {"Ho": {"c": 0.067, "perpendicular to c": 0.068}, "C": {"c": 0.072, "perpendicular to c": 0.088}, "O": {"c": 0.078, "perpendicular to c": 0.077}, "N": {"c": 0.073, "perpendicular to c": 0.108}}}, "structure": {"cell": {"a": 3.679, "c": 8.131}, "sites": [["Ho", "2d", "1/3", "2/3", 0.3233], ["C", "1a", 0, 0, 0], ["O", "2d", "1/3", "2/3", 0.6026], ["N", "2c", 0, 0, 0.1509]], "relaxed_in": "r²SCAN", "starting_structure": "a calculated one from the Materials Project"}, "ground_state": {"method": "r²SCAN", "program": "our DFT code", "energy_above_hull_meV_per_atom": 0, "magnetic_order_without_4f_moments": "none"}, "notes_on_the_results": {"notes": ["The zone's boundary is listed only where a wave doubles the cell. The softest mode there has 84% of its kinetic energy on Ho, and moves the atoms mostly perpendicular to c.", "The remaining notes are on the crystal's structure and ground state.", "An estimate puts this formula's other structure higher. It rests on a stored DFT result in VASP's r²SCAN, shifted by a fit to the scale of our DFT code's r²SCAN. Only the shift depends on a structure that a learned potential relaxed."]}, "run_times": {"this_property": ["Our DFT code, r²SCAN single point, 29 runs: from 8 s (7 atoms, 192 k-points) to 31 s (14 atoms, 96 k-points) on 4 vCPUs (AMD EPYC), summing to 11 min.", "Our DFT code, r²SCAN single point, 26 runs (28 atoms, 48 k-points): 12 to 19 s each on 16 vCPUs (AMD EPYC), summing to 6.8 min.", "Our DFT code, r²SCAN DFPT permittivity and Born charges with their ground state (7 atoms, 108 k-points, 144-point k-mesh for the field's response in a reduced basis, 400-point k-mesh for the sum of the electric susceptibility): 69 s on 4 vCPUs (AMD EPYC).", "phonopy, phonon spectrum and thermal properties from given force constants (7 atoms): 3 s on 4 vCPUs (AMD EPYC).", "phonopy, phonon density of states from given force constants (7 atoms): 3 s on 4 vCPUs (AMD EPYC).", "phonopy, phonon dispersion from given force constants (7 atoms): 2 s on 4 vCPUs (AMD EPYC).", "Together these used 2.6 vCPU-hours."]}}